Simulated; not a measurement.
{"formula": "SrIn2NpF8", "space_group": "Pmmm", "property": "magnetic ground state among collinear orders", "method": {"name": "r²SCAN", "program": "dft", "known_error": "On compounds of Ce, Yb and the actinides in our tests, it told rightly whether a magnet has a net moment or is an antiferromagnet in 29 of 41, and gave moments to 30 of 43 that have no magnetic order."}, "notes": ["The moments are spins alone, and a site's is that within a sphere whose radius is about 0.4 of its atom's shortest bond.", "The values with spin–orbit coupling rest on a further run, with no atom moved and the spins started along c. All the others leave it out. A small change in an actinide's spin doesn't show that the coupling matters little.", "A partly filled 5f shell has several states in r²SCAN, and a calculation can end in one that is up to 0.1 eV per atom above the lowest, with another gap and another ranking of the magnetic orders.", "The moments on neptunium are the spins alone, without the orbital moment, which opposes the spin and is usually as large or larger. The real moments on neptunium, and their order, may be quite different, or they may vanish.", "r²SCAN puts the filled 5f levels of neptunium too high and the empty ones too low, so the real gap may be much wider than r²SCAN's, as it was by 1.5 to 2 eV in our tests of three dioxides."], "caution": "Some of these results are doubtful; see the notes after them.", "structure": {"cell": {"a": 3.984, "b": 6.597, "c": 8.063}, "sites": [["Sr", "1a", 0, 0, 0], ["In", "2t", 0.5, 0.5, 0.2325], ["Np", "1c", 0, 0, 0.5], ["F", "2o", 0.5, 0.2281, 0], ["F", "2p", 0.5, 0.1853, 0.5], ["F", "4u", 0, 0.1967, 0.2761]], "relaxed_in": "r²SCAN", "starting_structure": "a calculated one from the Alexandria database"}, "values": {"magnetic_order": "ferromagnetic", "kind_of_order_is_decided_in_this_method": false, "net_moment_μB_per_formula_unit": 3.0, "magnetisation_T": 0.16, "site_moments_μB": {"Np": 2.62}, "with_spin_orbit": {"sizes_of_spin_moments_μB": {"Np": 2.5}, "net_spin_moment_μB_per_formula_unit": 2.88}, "without_it_on_the_same_k_points": {"sizes_of_spin_moments_μB": {"Np": 2.62}, "net_spin_moment_μB_per_formula_unit": 3.0}, "list_of_orders": [{"order": "spins opposed in none of the Np–Np pairs at 3.98 Å, none at 6.60 Å and all at 8.06 Å", "energy_meV_per_magnetic_atom": 0.0}, {"order": "parallel spins", "energy_meV_per_magnetic_atom": 0}, {"order": "spins opposed in none of the Np–Np pairs at 3.98 Å, all at 6.60 Å and none at 8.06 Å", "energy_meV_per_magnetic_atom": 0.0}, {"order": "spins opposed in none of the Np–Np pairs at 3.98 Å, all at 6.60 Å and all at 8.06 Å", "energy_meV_per_magnetic_atom": 0.0}, {"order": "spins opposed in all of the Np–Np pairs at 3.98 Å, all at 6.60 Å and none at 8.06 Å", "energy_meV_per_magnetic_atom": 1.4}]}, "ground_state": {"method": "r²SCAN", "program": "dft", "energy_above_hull_meV_per_atom": 127}, "notes_on_the_results": {"notes": ["By their coarse meshes of k-points, the list's energies can be several meV off.", "The magnetic order is undecided, since the lowest states are too close to rank with confidence. One of them has opposed spins and no net moment, and the values are for another.", "This is the lowest state found from nine collinear starts. The list's distances and energies, per Np, are from rougher runs with fewer k-points, on the structure relaxed from parallel spins. With the full k-points, and relaxed only where that promised a gain, the best other state lies within 0.1 meV per Np of it. The gap depends on the order: in r²SCAN and on the same k-points, another state, with opposed spins and no net moment, has a gap that is 0.05 eV wider. The list leaves out further states, from +1.4 up."]}}